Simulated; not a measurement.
{"formula": "Ca4P6O19", "space_group": "P-1", "property": "point defect", "of": {"defect": "interstitial H"}, "method": {"name": "r²SCAN supercell at one k-point, searched from several starting structures in PBEsol, corrected for its size, and set against HSE06's band edges", "program": "VASP 6.6.1, with our DFT code for the band edges and the permittivity, and pydefect 0.10.1 for the correction", "known_error": "Hydrogen's levels were 0.07 eV from measured ones on average in eight semiconductors, though in wide gaps it came out deep where a shallow state is also seen; formation energies were 0.5 eV off for Schottky and Frenkel pairs, nearly all in halides, and a like calculation of neutral oxygen vacancies was 0.8 eV off."}, "notes": ["Charges from +1 to −1 were calculated, in a supercell of 116 atoms whose images lie 11.3 Å apart. There, at one mean-value k-point, away from Γ, VASP relaxed eleven defect structures with PBEsol, and then, with r²SCAN, the best at each charge that the defect held. A relaxation stops, often at its first step in the second functional, once it is predicted to gain under 4 meV more in the first or 8 meV in the second, and that gain is counted. One that runs out of steps may have up to 50 meV left. The size correction (after Kumagai and Oba) uses a static permittivity of 6.1 to 10.7 by axis.", "Only its likeliest places were calculated, so a lower one may have been missed. Only the nearest neighbours are listed, so longer bonds may be left out. HSE06 often makes so wide a gap too narrow, by a few tenths of an eV or, in the widest, by over 2 eV, so levels may lie further from one edge or both than is given, and one just inside the true gap may be missed. The edges' error also passes into the formation energies of charged states, and of those with a shallow or localised carrier.", "The remaining notes are on the crystal's structure and ground state.", "The gap in r²SCAN is typically 20 to 30% too narrow, by our tests."], "caution": "Some of these results are doubtful; see the notes after them.", "structure": {"cell": {"a": 6.872, "b": 9.173, "c": 12.82, "alpha": 109.59, "beta": 99.91, "gamma": 91.63}, "sites": [["Ca", "2i", 0.0264, 0.1837, 0.1478], ["Ca", "2i", 0.0986, 0.6484, 0.3338], ["Ca", "2i", 0.1878, 0.0094, 0.6348], ["Ca", "2i", 0.3537, 0.8716, 0.1223], ["P", "2i", 0.125, 0.1875, 0.88], ["P", "2i", 0.2049, 0.6307, 0.6212], ["P", "2i", 0.2728, 0.0526, 0.3754], ["P", "2i", 0.2857, 0.4621, 0.0923], ["P", "2i", 0.3733, 0.3314, 0.5833], ["P", "2i", 0.465, 0.759, 0.8496], ["O", "2i", 0.0023, 0.1172, 0.9436], ["O", "2i", 0.0061, 0.7753, 0.2126], ["O", "2i", 0.0496, 0.5941, 0.6795], ["O", "2i", 0.1113, 0.0958, 0.2973], ["O", "2i", 0.1286, 0.4324, 0.1523], ["O", "2i", 0.1601, 0.7245, 0.5462], ["O", "2i", 0.1792, 0.9681, 0.4417], ["O", "2i", 0.2197, 0.2677, 0.6307], ["O", "2i", 0.2404, 0.35, 0.9652], ["O", "2i", 0.2891, 0.0892, 0.8369], ["O", "2i", 0.2887, 0.477, 0.5504], ["O", "2i", 0.3066, 0.8138, 0.9163], ["O", "2i", 0.3355, 0.6204, 0.0943], ["O", "2i", 0.3502, 0.1336, 0.1202], ["O", "2i", 0.3892, 0.2156, 0.4635], ["O", "2i", 0.3902, 0.7255, 0.7181], ["O", "2i", 0.4241, 0.6185, 0.3492], ["O", "2i", 0.4378, 0.9725, 0.3201], ["O", "2i", 0.4901, 0.4047, 0.1422]], "relaxed_in": "r²SCAN", "starting_structure": "a calculated one from the Materials Project"}, "values": {"host_band_gap_eV": 7.43, "stable_charges": [1, -1], "transition_levels": [{"charges": "+1/-1", "above_valence_band_eV": 4.28, "below_conduction_band_eV": 3.15}], "formation_energy_with_fermi_level_at_valence_band_top_eV": {"+1": -2.4, "-1": 6.17}, "formation_energy_with_fermi_level_in_mid_gap_eV": 1.32, "growth_for_these_energies": {"favours_the_defect": "most", "chemical_potentials_from_elements_at_0_K_eV": {"H": -0.71}, "in_equilibrium_with": ["H₂ gas at 1000 K and 1 bar"]}}, "ground_state": {"method": "r²SCAN", "program": "our DFT code", "energy_above_hull_meV_per_atom": 1, "magnetic_order": "none"}, "notes_on_the_results": {"notes": ["Aligned by the mean electrostatic potential, HSE06's valence-band top lies 0.83 eV below r²SCAN's, and its conduction-band bottom 0.35 eV above r²SCAN's, whose gap is 6.26 eV with the supercell's settings. Unless it is said below, a deep level stays put while those edges move, so its depth changes by that edge's shift.", "The level (+1/−1) takes more than one electron at once (negative U), and there the charge 0 lies 0.88 eV higher with its electron self-trapped (and its self-interaction taken out).", "At a charge of +1, it has 1 O at 1.01 Å. At a charge of −1, it has 1 P at 1.38 Å, and 3 O atoms have moved 0.8 to 0.9 Å away from it.", "These further numbers aren't settled. The distortion that traps the electron costs 3.76 eV, so that its light would peak at 1.40 eV.", "With the Fermi level at the valence-band top, the formation energy is 2.77 eV at a charge of 0. By these runs that charge is never stable.", "H₂ is taken as no richer than at 1000 K and 1 bar, and all else is at 0 K. Steam and hydrogen's other gaseous compounds are counted only as solids at 0 K, so in a crystal that hydrogen reduces easily the true formation energy is higher. With the Fermi level less than 2.40 eV above the valence-band top, or less than 1.26 eV below the conduction-band bottom, its energy is below zero, so it would form until it had pushed the Fermi level back."]}, "run_times": {"this_property": ["Our DFT code, r²SCAN single point (58 atoms, 18 k-points): 13 s on 16 vCPUs (AMD EPYC).", "Our DFT code, HSE06 single point with band energies (58 atoms, 12 k-points, bands at 1 k-point): 4.4 min on 32 vCPUs (AMD EPYC).", "Our DFT code, r²SCAN single point with band energies (58 atoms, 36 k-points, bands at 4 k-points): 26 s on 16 vCPUs (AMD EPYC).", "Our DFT code, r²SCAN DFPT Γ-point phonons, permittivity and Born charges with their ground state (58 atoms, 18 k-points, further k-points of its own for the field's response): 5.6 min on 16 vCPUs (AMD EPYC).", "pydefect, finite-size charge corrections, 18 runs: 2 to 4 s each on 4 vCPUs (AMD EPYC), summing to 46 s.", "Its runs, timed or not, include those on the perfect crystal, and any on an element, but not those behind its hull of competing phases."]}}